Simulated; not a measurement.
{"formula": "Nb6WFe", "space_group": "I4/mmm", "property": "magnetic ground state among collinear orders", "method": {"name": "r²SCAN", "program": "dft", "known_error": "On metals of V to Ni other than oxides and halides in our tests, it told rightly whether a magnet has a net moment or is an antiferromagnet in 82 of 96, made strong magnets' net moments 14% too large on average, and gave moments to 13 of 22 that have no magnetic order. Its competing phases and elements may have used any of our builds. Put on one zero, their energies agreed within 0.13 meV per atom in nine of ten, but about one magnetic run in fifty ended in another state."}, "notes": ["The moments are spins alone, and a site's is that within a sphere whose radius is about 0.4 of its atom's shortest bond.", "A label such as Nb2 counts that element's sites, in the structure's order.", "The values with spin–orbit coupling rest on a further run, with no atom moved and the spins started along c. All the others leave it out.", "r²SCAN puts the magnetic metals Cr, Fe and Co too low in energy beside many of their compounds, so one that has been made can seem unstable, most of all where that element is among its competing phases.", "Plain r²SCAN's moments in the antiferromagnetic metals that we tested were about right where the measured ones are large, but 1 to 2 μB too high where those are about 2 μB or less. Plain r²SCAN also gives moments, small or large, to many metals that have no magnetic order."], "caution": "Some of these results are doubtful; see the notes after them.", "structure": {"cell": {"a": 4.555, "c": 13.08}, "sites": [["Nb", "4e", 0, 0, 0.2481], ["Nb", "8g", 0, 0.5, 0.1201], ["W", "2a", 0, 0, 0], ["Fe", "2b", 0, 0, 0.5]], "relaxed_in": "r²SCAN", "starting_structure": "a calculated one from the Alexandria database"}, "values": {"magnetic_order": "antiferromagnetic", "kind_of_order_is_decided_in_this_method": true, "net_moment_μB_per_formula_unit": 0.0, "site_moments_μB": {"Nb2": [0.2, -0.2], "W": [0.08, -0.08], "Fe": [2.27, -2.27]}, "with_spin_orbit": {"sizes_of_spin_moments_μB": {"Nb": {"from": 0.03, "to": 0.2}, "Fe": 2.27}}, "without_it_on_the_same_k_points": {"sizes_of_spin_moments_μB": {"Nb": {"from": 0.03, "to": 0.2}, "Fe": 2.27}}, "list_of_orders": [{"order": "the ground state's order (spins opposed in none of the Fe–Fe pairs at 4.56 Å and all at 7.28 Å)", "energy_meV_per_magnetic_atom": -6.2}, {"order": "parallel spins", "energy_meV_per_magnetic_atom": 0}, {"order": "spins opposed in all of the Fe–Fe pairs at 4.56 Å and half at 7.28 Å", "energy_meV_per_magnetic_atom": 2.0}, {"order": "spins opposed in 1/4 of the Fe–Fe pairs at 4.56 Å and 3/4 at 7.28 Å", "energy_meV_per_magnetic_atom": 28}]}, "ground_state": {"method": "r²SCAN", "program": "dft", "energy_above_hull_meV_per_atom": 56}, "notes_on_the_results": {"notes": ["By their coarse meshes of k-points, the list's energies can be several meV off.", "Spins are parallel out to 6.44 Å, and opposed in all of the Fe–Fe pairs at 7.29 Å and in none at 9.11 Å. The spins form alternating (001) layers, 6.5 Å apart.", "This is the lowest state found from ten collinear starts. The list's distances and energies, per Fe, are from rougher runs with fewer k-points, on the structure relaxed from parallel spins. With the two compared states relaxed and with the full k-points, this state lies 4.8 meV per Fe below parallel spins. The list leaves out further states, from +66 up."]}}